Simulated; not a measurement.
{"series": "Ions by the loss of Cl from SiOClₙ, in the gas", "what_changes": "the number of Cl ligands, n", "about": "These values are gathered from the members' own records, and the series may have further members that aren't given here. A pair of members is compared in the methods that have both. The methods disagree on it if two put it in opposite orders, each by more than any stated margin, and it's otherwise too close to tell if one is within that margin. Signs are counted likewise. A percentage is null where the mean size is within the margin. Agreement between methods doesn't show that they're right.", "quantities": [{"quantity": "the threshold at 0 K of dissociative attachment, with the electron on what is lost, in eV", "methods_and_checks": ["A threshold is the least energy that an electron has to bring for the parts at rest, with no barrier or resonance calculated, and a negative one means that the step gives out energy. Single points in PySCF, in a triple-zeta basis with diffuse functions (quadruple zeta for CCSD(T)), on ωB97X-D3(BJ) structures, with a shared spin–orbit shift and, unless the value is vertical, zero-point energy. A member may never have been made. Each ion has the lowest form that any start reached. Other isomers weren't searched for, and may lie lower. Thresholds of attachment aren't checked against measurements."], "members": [{"member": "e⁻ + SiOCl → SiO + Cl⁻", "ωB97M-V": -1.82, "PBE0-D3(BJ)": -1.45, "r²SCAN-D4": -1.34, "B2GP-PLYP-D3(BJ)": -1.68, "CCSD(T)": -1.76}, {"member": "e⁻ + SiOCl2 → SiOCl + Cl⁻", "ωB97M-V": 0.76, "PBE0-D3(BJ)": 0.73, "r²SCAN-D4": 0.67, "B2GP-PLYP-D3(BJ)": 0.74, "CCSD(T)": 0.79}], "agreement": {"margin": 0.05, "all methods": {"on_each_member's_sign": {"agree": 2, "disagree": 0}, "on_each_pair's_order": {"agree": 1, "disagree": 0}}, "PBE0-D3(BJ) against ωB97M-V": {"on_each_member's_sign": {"agree": 2, "disagree": 0}, "on_each_pair's_order": {"agree": 1, "disagree": 0}, "mean_difference": 0.17, "mean_absolute_difference_as_percent_of_the_mean_size": 15.5, "mean_absolute_difference_in_changes_between_members_as_percent_of_their_mean_size": 15.5}, "r²SCAN-D4 against ωB97M-V": {"on_each_member's_sign": {"agree": 2, "disagree": 0}, "on_each_pair's_order": {"agree": 1, "disagree": 0}, "mean_difference": 0.195, "mean_absolute_difference_as_percent_of_the_mean_size": 22.1, "mean_absolute_difference_in_changes_between_members_as_percent_of_their_mean_size": 22.1}, "B2GP-PLYP-D3(BJ) against ωB97M-V": {"on_each_member's_sign": {"agree": 2, "disagree": 0}, "on_each_pair's_order": {"agree": 1, "disagree": 0}, "mean_difference": 0.06, "mean_absolute_difference_as_percent_of_the_mean_size": 6.2, "mean_absolute_difference_in_changes_between_members_as_percent_of_their_mean_size": 6.2}, "CCSD(T) against ωB97M-V": {"on_each_member's_sign": {"agree": 2, "disagree": 0}, "on_each_pair's_order": {"agree": 1, "disagree": 0}, "mean_difference": 0.045, "mean_absolute_difference_as_percent_of_the_mean_size": 3.5, "mean_absolute_difference_in_changes_between_members_as_percent_of_their_mean_size": 1.2}}}, {"quantity": "the threshold at 0 K of dissociative ionisation, in eV", "methods_and_checks": ["A threshold is the least energy that an electron has to bring for the parts at rest, with no barrier or resonance calculated, and a negative one means that the step gives out energy. Single points in PySCF, in a triple-zeta basis with diffuse functions (quadruple zeta for CCSD(T)), on ωB97X-D3(BJ) structures, with a shared spin–orbit shift and, unless the value is vertical, zero-point energy. A member may never have been made. Each ion has the lowest form that any start reached. Other isomers weren't searched for, and may lie lower. The check that follows covers only the members that are marked as within it. On 16 measured thresholds of dissociative ionisation (of halomethanes, three hydrides and three carbonyls), ωB97M-V is off by a mean of 0.25 eV (2.1%), which passes the limit of 3% that was set beforehand, as do its trends."], "members": [{"member": "e⁻ + SiOCl → SiO⁺ + Cl + 2 e⁻", "ωB97M-V": 13.26, "PBE0-D3(BJ)": 13.48, "r²SCAN-D4": 13.56, "B2GP-PLYP-D3(BJ)": 13.44, "CCSD(T)": 13.32}, {"member": "e⁻ + SiOCl2 → SiOCl⁺ + Cl + 2 e⁻", "ωB97M-V": 13.62, "PBE0-D3(BJ)": 13.68, "r²SCAN-D4": 13.66, "B2GP-PLYP-D3(BJ)": 13.5, "CCSD(T)": 13.56}], "agreement": {"margin": 0.05, "all methods": {"on_each_member's_sign": {"agree": 2, "disagree": 0}, "on_each_pair's_order": {"agree": 1, "disagree": 0}}, "PBE0-D3(BJ) against ωB97M-V": {"on_each_member's_sign": {"agree": 2, "disagree": 0}, "on_each_pair's_order": {"agree": 1, "disagree": 0}, "mean_difference": 0.14, "mean_absolute_difference_as_percent_of_the_mean_size": 1.0, "mean_absolute_difference_in_changes_between_members_as_percent_of_their_mean_size": 44.4}, "r²SCAN-D4 against ωB97M-V": {"on_each_member's_sign": {"agree": 2, "disagree": 0}, "on_each_pair's_order": {"agree": 1, "disagree": 0}, "mean_difference": 0.17, "mean_absolute_difference_as_percent_of_the_mean_size": 1.3, "mean_absolute_difference_in_changes_between_members_as_percent_of_their_mean_size": 72.2}, "B2GP-PLYP-D3(BJ) against ωB97M-V": {"on_each_member's_sign": {"agree": 2, "disagree": 0}, "on_each_pair's_order": {"agree": 1, "disagree": 0}, "mean_difference": 0.03, "mean_absolute_difference_as_percent_of_the_mean_size": 1.1, "mean_absolute_difference_in_changes_between_members_as_percent_of_their_mean_size": 83.3}, "CCSD(T) against ωB97M-V": {"on_each_member's_sign": {"agree": 2, "disagree": 0}, "on_each_pair's_order": {"agree": 1, "disagree": 0}, "mean_difference": 0.0, "mean_absolute_difference_as_percent_of_the_mean_size": 0.4, "mean_absolute_difference_in_changes_between_members_as_percent_of_their_mean_size": 33.3}}}, {"quantity": "the threshold at 0 K of dissociative attachment, with the electron on what remains, in eV", "methods_and_checks": ["A threshold is the least energy that an electron has to bring for the parts at rest, with no barrier or resonance calculated, and a negative one means that the step gives out energy. Single points in PySCF, in a triple-zeta basis with diffuse functions (quadruple zeta for CCSD(T)), on ωB97X-D3(BJ) structures, with a shared spin–orbit shift and, unless the value is vertical, zero-point energy. A member may never have been made. Each ion has the lowest form that any start reached. Other isomers weren't searched for, and may lie lower. Thresholds of attachment aren't checked against measurements."], "members": [{"member": "e⁻ + SiOCl → SiO⁻ + Cl", "ωB97M-V": 1.76, "PBE0-D3(BJ)": 1.82, "r²SCAN-D4": 1.93, "B2GP-PLYP-D3(BJ)": 1.77, "CCSD(T)": 1.68}, {"member": "e⁻ + SiOCl2 → SiOCl⁻ + Cl", "ωB97M-V": 1.12, "PBE0-D3(BJ)": 1.24, "r²SCAN-D4": 1.33, "B2GP-PLYP-D3(BJ)": 1.17, "CCSD(T)": 1.14}], "agreement": {"margin": 0.05, "all methods": {"on_each_member's_sign": {"agree": 2, "disagree": 0}, "on_each_pair's_order": {"agree": 1, "disagree": 0}}, "PBE0-D3(BJ) against ωB97M-V": {"on_each_member's_sign": {"agree": 2, "disagree": 0}, "on_each_pair's_order": {"agree": 1, "disagree": 0}, "mean_difference": 0.09, "mean_absolute_difference_as_percent_of_the_mean_size": 6.2, "mean_absolute_difference_in_changes_between_members_as_percent_of_their_mean_size": 9.4}, "r²SCAN-D4 against ωB97M-V": {"on_each_member's_sign": {"agree": 2, "disagree": 0}, "on_each_pair's_order": {"agree": 1, "disagree": 0}, "mean_difference": 0.19, "mean_absolute_difference_as_percent_of_the_mean_size": 13.2, "mean_absolute_difference_in_changes_between_members_as_percent_of_their_mean_size": 6.3}, "B2GP-PLYP-D3(BJ) against ωB97M-V": {"on_each_member's_sign": {"agree": 2, "disagree": 0}, "on_each_pair's_order": {"agree": 1, "disagree": 0}, "mean_difference": 0.03, "mean_absolute_difference_as_percent_of_the_mean_size": 2.1, "mean_absolute_difference_in_changes_between_members_as_percent_of_their_mean_size": 6.2}, "CCSD(T) against ωB97M-V": {"on_each_member's_sign": {"agree": 2, "disagree": 0}, "on_each_pair's_order": {"agree": 1, "disagree": 0}, "mean_difference": -0.03, "mean_absolute_difference_as_percent_of_the_mean_size": 3.5, "mean_absolute_difference_in_changes_between_members_as_percent_of_their_mean_size": 15.6}}}]}